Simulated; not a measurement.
{"formula": "KFe4HC13O13", "space_group": "Cc", "property": "magnetic ground state among collinear orders", "method": {"name": "r²SCAN+rVV10", "program": "dft", "known_error": "On insulators without a U in our tests, it told rightly whether a magnet has a net moment or is an antiferromagnet in 124 of 135, missed measured ordered moments by 0.4 μB on average, and gave an order to 9 of 22 that really have none. Its competing phases and elements may have used any of our builds. Put on one zero, their energies agreed within 0.13 meV per atom in nine of ten, but about one magnetic run in fifty ended in another state."}, "notes": ["The gap in r²SCAN+rVV10 is typically 20 to 30% too narrow, by our tests."], "caution": "Some of these results are doubtful; see the notes after them.", "values": {"magnetic_order": "none", "kind_of_order_is_decided_in_this_method": true, "net_moment_μB_per_formula_unit": 0.0}, "structure": {"cell": {"a": 9.152, "b": 13.487, "c": 14.318, "beta": 91.8}, "sites": [["K", "4a", -0.0028, 0.0515, -0.0031], ["Fe", "4a", 0.0164, 0.3746, 0.1344], ["Fe", "4a", 0.1891, 0.2483, 0.2249], ["Fe", "4a", 0.2733, 0.2169, 0.6767], ["Fe", "4a", 0.4643, 0.1743, 0.8056], ["H", "4a", 0.492, 0.0754, 0.7372], ["C", "4a", 0.0415, 0.4136, 0.3832], ["C", "4a", 0.0566, 0.3139, 0.0302], ["C", "4a", 0.1315, 0.1271, 0.6644], ["C", "4a", 0.1621, 0.4576, 0.1255], ["C", "4a", 0.1754, 0.311, 0.7317], ["C", "4a", 0.2596, 0.1625, 0.3086], ["C", "4a", 0.2577, 0.2679, 0.566], ["C", "4a", 0.2792, 0.3471, 0.28], ["C", "4a", 0.2853, 0.1339, 0.8265], ["C", "4a", 0.3175, 0.2283, 0.1371], ["C", "4a", 0.3786, 0.046, 0.59], ["C", "4a", 0.4638, 0.2634, 0.6906], ["C", "4a", 0.4735, 0.2784, 0.8785], ["O", "4a", 0.0317, 0.1576, 0.1746], ["O", "4a", 0.0356, 0.0735, 0.6502], ["O", "4a", 0.0828, 0.2723, 0.9625], ["O", "4a", 0.0866, 0.4746, 0.4319], ["O", "4a", 0.11, 0.3726, 0.7665], ["O", "4a", 0.1852, 0.0996, 0.8628], ["O", "4a", 0.258, 0.3022, 0.4922], ["O", "4a", 0.2562, 0.4878, 0.6132], ["O", "4a", 0.3078, 0.1086, 0.3633], ["O", "4a", 0.2988, 0.0104, 0.0553], ["O", "4a", 0.3461, 0.4087, 0.3174], ["O", "4a", 0.4059, 0.2158, 0.0831], ["O", "4a", 0.4771, 0.3482, 0.9251]], "relaxed_in": "r²SCAN+rVV10", "starting_structure": "a measured one from the Crystallography Open Database"}, "ground_state": {"method": "r²SCAN+rVV10", "program": "dft", "energy_above_hull_meV_per_atom": 396}, "notes_on_the_results": {"notes": ["Its volume ends 8% smaller than in the measured structure from which it began.", "No moments survive from a start with parallel spins."]}}